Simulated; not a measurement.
{"formula": "ZrSiO4", "space_group": "I4_1/amd", "property": "the gap and the moments in a hybrid functional", "method": {"name": "a hybrid functional, starting from the crystal as relaxed in r²SCAN", "program": "dft", "settings": {"hybrid": "PBE0"}, "run_in": "PBE0", "as_run": ["The DFT code calculated the crystal as relaxed in r²SCAN, with no atom moved, in PBE0, which has 25% exact exchange at every range, with the rest of exchange and correlation from PBE."], "in_general": "Bands and any moments are made self-consistent in the hybrid from the ground state's magnetic order, with atoms held and without spin–orbit coupling. The less a crystal screens, the more exact exchange it needs. In our tests against 125 nonmagnetic solids' measured gaps, HSE06 was mostly nearer where PBE0 gave under 5 eV, which averaged 0.5 too wide. PBE0 was nearer above. Beyond 6.5 eV both fell short. The DFT code gives the levels and the moments, and our own scripts find the band edges among them."}, "notes": ["The DFT code calculated the crystal as relaxed in r²SCAN, with no atom moved, in PBE0, which has 25% exact exchange at every range, with the rest of exchange and correlation from PBE."], "values": {"band_gap_by_PBE0_in_eV": 7.22}, "structure": {"origin_choice": 2, "cell": {"a": 6.624, "c": 5.988}, "sites": [["Zr", "4a", 0, 0.75, 0.125], ["Si", "4b", 0, 0.25, 0.375], ["O", "16h", 0, 0.066, 0.1959]], "relaxed_in": "r²SCAN", "starting_structure": "a measured one from the Crystallography Open Database"}, "notes_on_the_results": {"notes": ["Band gap (PBE0): 7.22 eV, indirect, from Γ to a point near k = (0.42, 0.39, 0.45). The least direct gap is 7.51 eV, at Γ. r²SCAN's own gap is 5.24 eV, and its least direct gap is 5.46 eV. Here k is in the reciprocal axes of the conventional cell."]}, "run_times": {"this_calculation": ["PBE0 single point with band energies (12 atoms, 45 k-points, bands at 5 k-points): 27 s on 16 vCPUs (AMD EPYC)."]}}